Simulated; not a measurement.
{"series": "Nb in place of Au at the dislocations of Au", "what_changes": "the dislocation", "about": "These values are gathered from the members' own records, and the series may have further members that aren't given here. A pair of members is compared in the methods that have both. The methods disagree on it if two put it in opposite orders, each by more than any stated margin, and it's otherwise too close to tell if one is within that margin. Signs are counted likewise. A percentage is null where the mean size is within the margin. Agreement between methods doesn't show that they're right.", "quantities": [{"quantity": "the binding energy at the best place found, in eV (positive for attraction)", "methods_and_checks": ["Plane-wave PAW DFT, on periodic arrays of dislocations 1 to 4 nm apart. PBEsol relaxed the structures, or RPBE those of Fe, Co and Ni, and the other methods are single points. This kind of calculation narrowly missed its check against measurements. r²SCAN gave 9 of 13 bindings within a factor of 1.5 (median error 18%), while H in Al, N in Fe, O in Ta and Ag in Al were 36 to 70% too weak. Differences between like cases had 13 of 16 signs right, but a median error of 53%, where 50% was allowed. That covers only the hosts Al, Fe, Ni, Cu, Ag, Ta and W."], "members": [{"member": "1/2⟨110⟩ 60° dislocation", "note": "Its record lists doubts.", "PBEsol": -0.07, "r²SCAN": -0.07, "RPBE": -0.07}, {"member": "1/2⟨110⟩ edge dislocation", "note": "Its record lists doubts.", "PBEsol": -0.06, "r²SCAN": -0.01, "RPBE": -0.01}], "agreement": {"margin": 0.03, "all methods": {"on_each_member's_sign": {"agree": 1, "disagree": 0, "too_close_to_tell": 1}, "on_each_pair's_order": {"agree": 0, "disagree": 0, "too_close_to_tell": 1}}, "r²SCAN against PBEsol": {"on_each_member's_sign": {"agree": 1, "disagree": 0, "too_close_to_tell": 1}, "on_each_pair's_order": {"agree": 0, "disagree": 0, "too_close_to_tell": 1}, "mean_difference": 0.025, "mean_absolute_difference_as_percent_of_the_mean_size": 38.5, "mean_absolute_difference_in_changes_between_members_as_percent_of_their_mean_size": null}, "RPBE against PBEsol": {"on_each_member's_sign": {"agree": 1, "disagree": 0, "too_close_to_tell": 1}, "on_each_pair's_order": {"agree": 0, "disagree": 0, "too_close_to_tell": 1}, "mean_difference": 0.025, "mean_absolute_difference_as_percent_of_the_mean_size": 38.5, "mean_absolute_difference_in_changes_between_members_as_percent_of_their_mean_size": null}}}]}